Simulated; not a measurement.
{"formula": "Li2AcPuO6", "space_group": "R-3", "property": "magnetic ground state among collinear orders", "method": {"name": "r²SCAN+U (U = 1 eV on Pu)", "program": "dft", "known_error": "Our tests don't give its error for the magnetic order of a compound of Np or Pu, and it can choose the wrong order, or give one to a crystal that really has none."}, "notes": ["The moments are spins alone, and a site's is that within a sphere whose radius is about 0.4 of its atom's shortest bond.", "The values with spin–orbit coupling rest on a further run, with no atom moved and the spins started along c. All the others leave it out. A small change in an actinide's spin doesn't show that the coupling matters little.", "The moments on plutonium are the spins alone, without the orbital moment, which opposes the spin and is usually as large or larger. The real moments on plutonium, and their order, may be quite different, or they may vanish.", "With spin–orbit coupling a gap in r²SCAN+U is usually too narrow, so it needn't be nearer the real one than the gap without."], "caution": "Some of these results are doubtful; see the notes after them.", "values": {"magnetic_order": "antiferromagnetic", "kind_of_order_is_decided_in_this_method": true, "net_moment_μB_per_formula_unit": 0.0, "site_moments_μB": {"Pu": [1.25, -1.25], "O": [0.08, -0.08]}, "with_spin_orbit": {"sizes_of_spin_moments_μB": {"Pu": 1.14}}, "without_it_on_the_same_k_points": {"sizes_of_spin_moments_μB": {"Pu": 1.25}}, "list_of_orders": [{"order": "the ground state's order (spins opposed in none of the Pu–Pu pairs at 5.33 Å and all at 6.46 Å)", "energy_meV_per_magnetic_atom": -0.9}, {"order": "spins opposed in 2/3 of the Pu–Pu pairs at 5.33 Å and 1/3 at 6.46 Å", "energy_meV_per_magnetic_atom": -0.4}, {"order": "parallel spins", "energy_meV_per_magnetic_atom": 0}, {"order": "spins opposed in 2/3 of the Pu–Pu pairs at 5.33 Å and 2/3 at 6.46 Å", "energy_meV_per_magnetic_atom": 0.6}]}, "structure": {"cell": {"a": 5.328, "c": 17.025}, "sites": [["Li", "6c", 0, 0, 0.1943], ["Ac", "3a", 0, 0, 0], ["Pu", "3b", 0, 0, 0.5], ["O", "18f", 0.0012, 0.3105, 0.5662]], "relaxed_in": "r²SCAN+U (U = 1 eV on Pu)", "starting_structure": "a calculated one from the Alexandria database"}, "ground_state": {"method": "r²SCAN+U", "program": "dft", "energy_above_hull_meV_per_atom": 33}, "notes_on_the_results": {"notes": ["By their coarse meshes of k-points, the list's energies can be several meV off.", "Spins are parallel out to 5.33 Å, and opposed in all of the Pu–Pu pairs at 6.46 Å and in all at 8.37 Å. The spins form alternating (001) layers, 5.7 Å apart.", "This is the lowest state found from five collinear starts. The list's distances and energies, per Pu, are from rougher runs with fewer k-points, on the structure relaxed from parallel spins. With the full k-points, and relaxed only where that promised a gain, this state lies 1.0 meV per Pu below parallel spins. Relaxing this order promised next to no gain, so its structure is the one to which the parallel start relaxed. The list leaves out the state without moments, which lies at +953.", "The electrons with a U may settle in several states, and this is the lowest that a search found in this cell."]}}